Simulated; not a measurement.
{"material": "amorphous Zr₇₀Cu₃₀", "nominal_atomic_percent": {"Cu": 30.0, "Zr": 70.0}, "how_its_cells_were_made": "The learned potential PET-MAD-S 1.6 cooled 6 melts of about 100 atoms (starting temperature 1800 to 2000 K) at 14 to 16 K/ps, with its pressure corrected to DFT's, to 45% of their starting temperature, and then to 300 K in a few ps. VASP, in r²SCAN at one k-point, without spin, then relaxed each glass's atoms and volume at 0 K. So fast a quench leaves more disorder than a real glass has, and the composition may really crystallise or unmix.", "cell": "Number 3 of 6. One cell's values scatter about the glass's.", "atoms_in_the_cell": {"Cu": 30, "Zr": 70}, "structure": {"method": "A learned potential's quench, relaxed in r²SCAN by VASP.", "cubic_cell_side_angstrom": 12.541, "positions_angstrom": {"Cu": [[1.8, 0.86, 8.57], [9.69, 8.75, 12.47], [9.79, 9.7, 5.28], [10.33, 1.19, 4.57], [6.07, 9.49, 7.63], [10.87, 6.38, 7.53], [5.67, 4.75, 8.31], [3.77, 0.22, 6.79], [8.61, 6.67, 1.27], [8.23, 11.11, 6.9], [2.0, 9.06, 6.96], [8.88, 5.79, 8.9], [7.71, 0.02, 10.85], [10.19, 5.97, 5.2], [10.86, 10.85, 1.5], [1.63, 9.85, 4.58], [12.14, 12.08, 8.68], [7.37, 8.87, 2.12], [9.46, 4.09, 10.46], [10.57, 11.93, 6.23], [9.6, 4.61, 0.23], [3.76, 0.29, 10.49], [5.95, 6.53, 1.33], [4.59, 7.15, 11.53], [10.98, 0.23, 12.2], [5.05, 8.98, 0.87], [8.99, 6.41, 11.31], [5.47, 9.3, 10.09], [2.11, 2.41, 1.75], [10.35, 3.45, 5.33]], "Zr": [[3.11, 9.72, 11.57], [8.45, 1.55, 6.51], [6.63, 7.08, 9.09], [3.54, 4.97, 10.24], [5.39, 5.02, 3.79], [5.56, 11.07, 2.64], [11.64, 1.92, 10.15], [11.99, 1.58, 6.76], [4.08, 10.16, 5.51], [5.88, 0.1, 5.17], [2.99, 7.1, 1.32], [11.75, 2.91, 0.61], [0.3, 4.72, 5.88], [6.88, 0.86, 1.53], [1.2, 11.55, 6.62], [1.28, 4.82, 0.77], [1.41, 7.08, 11.17], [0.86, 6.7, 8.1], [6.33, 12.49, 8.43], [2.63, 0.13, 3.81], [5.71, 2.1, 11.48], [4.28, 4.33, 0.61], [7.59, 2.49, 3.99], [2.4, 2.32, 5.88], [8.7, 7.82, 6.9], [10.09, 8.56, 2.84], [2.71, 10.23, 2.1], [4.84, 8.03, 3.41], [7.51, 2.78, 9.02], [10.71, 10.66, 10.78], [8.1, 9.93, 9.58], [12.17, 5.82, 3.34], [0.16, 9.64, 12.52], [7.12, 8.15, 12.02], [10.48, 3.8, 8.0], [6.65, 4.94, 11.09], [6.98, 9.61, 5.01], [0.08, 2.33, 3.57], [7.93, 4.81, 6.39], [11.99, 4.86, 10.67], [10.8, 9.87, 7.85], [7.84, 6.71, 3.94], [4.18, 2.28, 8.75], [0.99, 9.53, 9.42], [5.49, 2.86, 6.07], [9.83, 4.26, 2.85], [3.74, 10.92, 8.7], [5.61, 7.06, 6.15], [8.42, 11.09, 0.54], [12.01, 11.4, 3.86], [10.79, 7.68, 9.94], [3.59, 0.36, 0.71], [2.31, 7.2, 5.03], [9.5, 0.19, 8.91], [9.98, 1.06, 2.03], [5.66, 11.28, 11.84], [4.63, 2.32, 3.0], [1.14, 12.16, 10.89], [0.62, 0.1, 1.32], [2.46, 4.54, 3.57], [3.59, 7.76, 8.76], [8.86, 2.06, 11.91], [7.24, 4.02, 1.37], [12.06, 8.22, 5.58], [8.66, 11.71, 3.88], [0.51, 8.41, 2.55], [1.25, 3.61, 8.56], [11.36, 6.66, 0.47], [3.4, 4.96, 6.88], [2.08, 2.49, 11.42]]}}, "density": {"method": "The volume that VASP's r²SCAN gave after the learned potential's quench.", "known_error": "Against 31 measured amorphous metals it was 3% high on average, and its root-mean-square error in a change was 9%.", "g_per_cm3": 6.98}, "resistivity": {"method": "Calculated by the Kubo–Greenwood formula, in r²SCAN without spin, by our plane-wave PAW DFT code, at 500 eV on a shifted 3×3×3 mesh. The formula's delta function is broadened to a half-width of 0.1 eV at 1/e of its height. The conductivity is averaged over the axes. The structure is VASP's relaxed one, with no thermal motion, so the temperature enters only by the Fermi function. Spin–orbit coupling, localisation beyond the cell, and a real sample's impurities, voids and surfaces are left out.", "known_error": "It narrowly missed our bar on 93 measured amorphous metals with under 40% of Mn, Fe and Co. It was about 10% low on average, and the root-mean-square error of the logarithm was 26% (32% among films), against 53% for one constant. By a split made afterwards, the 71 that are based on transition metals give 21% against 28%, with 83% of clearly different pairs in the right order, where our bar is 85%. All ten that measure over 300 µΩ cm came out at 0.4 to 0.7 of that. Only one of the 93 held nitrogen, and none was a boride or phosphide of an early transition metal.", "at_300_k_microohm_cm": 152.0, "at_other_broadenings_microohm_cm": {"0.05 eV": 154.0, "0.2 eV": 152.0, "0.4 eV": 149.0}, "notes_on_the_results": {"cautions": ["Among the checked alloys that were calculated at 100 to 200 µΩ cm, one constant did as well as this method (22%), so a small difference from another such alloy may not be real."]}}, "density_of_states": {"method": "Our sums over the same levels, in r²SCAN without spin, by our plane-wave PAW DFT code, each broadened by exp(−x²/s²) with s = 0.15 eV, and counting both spins.", "known_error": "It wasn't checked against measurements. A measured Sommerfeld coefficient is larger than the bare one, by the electrons' coupling to vibrations and spins.", "at_the_fermi_level_per_ev_and_atom": 0.98}, "run_times": ["r²SCAN ground state and Kubo–Greenwood sums in our DFT code (100 atoms): 399 s on 16 vCPUs (AMD EPYC)."]}